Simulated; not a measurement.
{"material": "amorphous Ti₀.₇Y₀.₃O₁.₈₅ on 4H-SiC", "family": "amorphous insulators on GaN and silicon carbide", "design": {"channel": "4H-SiC", "host": "Ti", "guest": "Y", "share": 0.3, "nitrogen": 0}, "what": "one periodic stack of amorphous Ti₀.₇Y₀.₃O₁.₈₅ and 4H-SiC(0001), with two interfaces", "formula": "Ti23Y10C120H24O73Si120", "method": "Quenched from the melt with the learned potential PET-MAD, and partly relaxed in r²SCAN with the channel's inner planes held. The barriers use this stack's line-up, HSE06 edges for the channel, and dielectric-dependent PBE0 edges for the vibrating glass. The channel is two mirrored halves, whose backs are capped with hydrogen and face each other across a gap.", "check_against_measurements": {"summary": "Barriers for holes were compared with 18 photoemission values from three groups, mostly of simple oxides on GaN. A change of insulator within one group's values was 0.63 eV off, against 1.03 eV for predicting no change, but among the metal oxides alone it was hardly better than predicting no change. Barriers for electrons failed the same check (1.6 eV off, no better than no change), and oxynitrides, the interface's own dipole and the other properties are unchecked.", "properties": {"barrier for holes": {"bar": "missed, with an error in a change of 0.63 eV, where 0.5 was allowed and predicting no change gives 1.03", "least_change_taken_as_resolved": "0.65 eV"}}, "failed": {"barrier for electrons": "an error in a change of 1.63 eV, against a bar of 0.50 and 1.60 for predicting no change"}}, "known_limit": "Against 12 measured cases on GaN and SiC, ten of this method's conduction edges were within about 0.8 eV, as often high as low. MgO's was about 3 eV too low, and that of an oxide of Al and Ti 1.5 eV too high. So a change in the barrier for electrons between insulators was no better than predicting none.", "caveats": ["By our own rule, a cell is partly crystallised if its cations' strongest Bragg peak is over half a perfect crystal's. Glassy ones have 0.15 to 0.4 of it, and some lie between.", "The hybrid's gaps of these glasses can miss those of real films by about 2 eV either way. Silica's is 9.9 eV against a measured 8.9 (Afanas'ev and Stesmans, 2000), and MgO's barriers on GaN are 2.3 eV for holes and 0.1 for electrons, against a measured 1.2 and 2.8 (Supardan and colleagues, 2019)."], "quench_ps": 14.1, "partly_crystallised": false, "strongest_bragg_peak_of_the_cations": 0.234, "barriers_ev": {"electrons": -0.196, "holes": 1.966}, "r2scan_gap_at_one_k_point_ev": 1.893, "largest_force_left_ev_angstrom": 0.043, "structure_from_learned_potential": {"lattice_angstrom": [[9.228, 5.328, 0.0], [-9.228, 5.328, 0.0], [0.0, 0.0, 43.296]], "sites_fractional": [["Si", 0.9988, 0.4986, 0.6318], ["Si", 0.1647, 0.83, 0.6329], ["Si", 0.9988, 0.9979, 0.6321], ["Si", 0.1658, 0.3341, 0.6323], ["Si", 0.3335, 0.6712, 0.6337], ["Si", 0.331, 0.1653, 0.6332], ["Si", 0.503, 0.4965, 0.6338], ["Si", 0.6673, 0.8379, 0.6349], ["Si", 0.4995, 0.0036, 0.6343], ["Si", 0.6673, 0.3332, 0.6325], ["Si", 0.8341, 0.6644, 0.6337], ["Si", 0.836, 0.1661, 0.6325], ["C", 0.1663, 0.6651, 0.6182], ["C", 0.3311, 0.998, 0.6188], ["C", 0.1648, 0.1665, 0.6185], ["C", 0.336, 0.5027, 0.6197], ["C", 0.5005, 0.8355, 0.6195], ["C", 0.5003, 0.3312, 0.618], ["C", 0.6679, 0.6688, 0.6203], ["C", 0.8329, 0.999, 0.6182], ["C", 0.6684, 0.167, 0.619], ["C", 0.8331, 0.4994, 0.618], ["C", 0.9995, 0.8316, 0.6183], ["C", 0.9997, 0.3335, 0.6176], ["Si", 0.1669, 0.6665, 0.5747], ["Si", 0.3329, 0.9995, 0.5752], ["Si", 0.1662, 0.1666, 0.5749], ["Si", 0.3341, 0.5008, 0.5754], ["Si", 0.5001, 0.8336, 0.5755], ["Si", 0.5001, 0.333, 0.5748], ["Si", 0.6669, 0.6674, 0.5757], ["Si", 0.8329, 0.9995, 0.5748], ["Si", 0.6668, 0.1666, 0.5751], ["Si", 0.8331, 0.4999, 0.5746], ["Si", 0.9999, 0.8329, 0.5748], ["Si", 0.9997, 0.3332, 0.5744], ["C", 0.1667, 0.5, 0.5604], ["C", 0.3333, 0.8333, 0.5604], ["C", 0.1667, 1.0, 0.5604], ["C", 0.3333, 0.3333, 0.5604], ["C", 0.5, 0.6667, 0.5604], ["C", 0.5, 0.1667, 0.5604], ["C", 0.6667, 0.5, 0.5604], ["C", 0.8333, 0.8333, 0.5604], ["C", 0.6667, 1.0, 0.5604], ["C", 0.8333, 0.3333, 0.5604], ["C", 0.0, 0.6667, 0.5604], ["C", 0.0, 0.1667, 0.5604], ["Si", 0.1667, 0.5, 0.5166], ["Si", 0.3333, 0.8333, 0.5166], ["Si", 0.1667, 1.0, 0.5166], ["Si", 0.3333, 0.3333, 0.5166], ["Si", 0.5, 0.6667, 0.5166], ["Si", 0.5, 0.1667, 0.5166], ["Si", 0.6667, 0.5, 0.5166], ["Si", 0.8333, 0.8333, 0.5166], ["Si", 0.6667, 1.0, 0.5166], ["Si", 0.8333, 0.3333, 0.5166], ["Si", 0.0, 0.6667, 0.5166], ["Si", 0.0, 0.1667, 0.5166], ["C", 0.1667, 0.6667, 0.5021], ["C", 0.3333, 0.0, 0.5021], ["C", 0.1667, 0.1667, 0.5021], ["C", 0.3333, 0.5, 0.5021], ["C", 0.5, 0.8333, 0.5021], ["C", 0.5, 0.3333, 0.5021], ["C", 0.6667, 0.6667, 0.5021], ["C", 0.8333, 0.0, 0.5021], ["C", 0.6667, 0.1667, 0.5021], ["C", 0.8333, 0.5, 0.5021], ["C", 0.0, 0.8333, 0.5021], ["C", 0.0, 0.3333, 0.5021], ["Si", 0.1667, 0.6667, 0.4585], ["Si", 0.3333, 0.0, 0.4585], ["Si", 0.1667, 0.1667, 0.4585], ["Si", 0.3333, 0.5, 0.4585], ["Si", 0.5, 0.8333, 0.4585], ["Si", 0.5, 0.3333, 0.4585], ["Si", 0.6667, 0.6667, 0.4585], ["Si", 0.8333, 0.0, 0.4585], ["Si", 0.6667, 0.1667, 0.4585], ["Si", 0.8333, 0.5, 0.4585], ["Si", 0.0, 0.8333, 0.4585], ["Si", 0.0, 0.3333, 0.4585], ["C", 1.0, 0.5, 0.4441], ["C", 0.1667, 0.8333, 0.4441], ["C", 0.0, 0.0, 0.4441], ["C", 0.1667, 0.3333, 0.4441], ["C", 0.3333, 0.6667, 0.4441], ["C", 0.3333, 0.1667, 0.4441], ["C", 0.5, 0.5, 0.4441], ["C", 0.6667, 0.8333, 0.4441], ["C", 0.5, 1.0, 0.4441], ["C", 0.6667, 0.3333, 0.4441], ["C", 0.8333, 0.6667, 0.4441], ["C", 0.8333, 0.1667, 0.4441], ["Si", 1.0, 0.5, 0.4003], ["Si", 0.1667, 0.8333, 0.4003], ["Si", 0.0, 0.0, 0.4003], ["Si", 0.1667, 0.3333, 0.4003], ["Si", 0.3333, 0.6667, 0.4003], ["Si", 0.3333, 0.1667, 0.4003], ["Si", 0.5, 0.5, 0.4003], ["Si", 0.6667, 0.8333, 0.4003], ["Si", 0.5, 1.0, 0.4003], ["Si", 0.6667, 0.3333, 0.4003], ["Si", 0.8333, 0.6667, 0.4003], ["Si", 0.8333, 0.1667, 0.4003], ["C", 0.1667, 0.6667, 0.3858], ["C", 0.3333, 0.0, 0.3858], ["C", 0.1667, 0.1667, 0.3858], ["C", 0.3333, 0.5, 0.3858], ["C", 0.5, 0.8333, 0.3858], ["C", 0.5, 0.3333, 0.3858], ["C", 0.6667, 0.6667, 0.3858], ["C", 0.8333, 0.0, 0.3858], ["C", 0.6667, 0.1667, 0.3858], ["C", 0.8333, 0.5, 0.3858], ["C", 0.0, 0.8333, 0.3858], ["C", 0.0, 0.3333, 0.3858], ["H", 0.1667, 0.6667, 0.3611], ["H", 0.3333, 0.0, 0.3611], ["H", 0.1667, 0.1667, 0.3611], ["H", 0.3333, 0.5, 0.3611], ["H", 0.5, 0.8333, 0.3611], ["H", 0.5, 0.3333, 0.3611], ["H", 0.6667, 0.6667, 0.3611], ["H", 0.8333, 0.0, 0.3611], ["H", 0.6667, 0.1667, 0.3611], ["H", 0.8333, 0.5, 0.3611], ["H", 0.0, 0.8333, 0.3611], ["H", 0.0, 0.3333, 0.3611], ["Si", 0.998, 0.5032, 0.0008], ["Si", 0.1685, 0.8413, 0.9985], ["Si", 0.9979, 0.0107, 0.0004], ["Si", 0.1638, 0.3389, 0.0005], ["Si", 0.3269, 0.6687, 0.9985], ["Si", 0.3307, 0.1741, 0.9987], ["Si", 0.4934, 0.5012, 0.0005], ["Si", 0.6649, 0.837, 0.999], ["Si", 0.5037, 0.0073, 0.9993], ["Si", 0.6637, 0.333, 0.0013], ["Si", 0.8341, 0.6719, 0.0], ["Si", 0.8337, 0.1724, 0.0009], ["C", 0.1645, 0.6727, 0.0143], ["C", 0.3349, 0.007, 0.0131], ["C", 0.1657, 0.1728, 0.0148], ["C", 0.3299, 0.5049, 0.0147], ["C", 0.4969, 0.8354, 0.013], ["C", 0.4979, 0.3361, 0.0148], ["C", 0.6649, 0.6694, 0.0136], ["C", 0.8296, 0.003, 0.0148], ["C", 0.667, 0.1695, 0.0155], ["C", 0.8309, 0.5032, 0.0145], ["C", 0.0008, 0.8409, 0.0134], ["C", 0.9989, 0.3373, 0.0155], ["Si", 0.1667, 0.668, 0.0578], ["Si", 0.3337, 0.0013, 0.0574], ["Si", 0.1667, 0.1678, 0.0582], ["Si", 0.3325, 0.501, 0.0581], ["Si", 0.4992, 0.8334, 0.0574], ["Si", 0.4993, 0.3334, 0.0582], ["Si", 0.6663, 0.6672, 0.0578], ["Si", 0.8325, 0.0002, 0.0582], ["Si", 0.6666, 0.1668, 0.0585], ["Si", 0.8329, 0.5006, 0.0582], ["Si", 0.0005, 0.8347, 0.0576], ["Si", 0.0, 0.3339, 0.0585], ["C", 0.1667, 0.5, 0.0726], ["C", 0.3333, 0.8333, 0.0726], ["C", 0.1667, 1.0, 0.0726], ["C", 0.3333, 0.3333, 0.0726], ["C", 0.5, 0.6667, 0.0726], ["C", 0.5, 0.1667, 0.0726], ["C", 0.6667, 0.5, 0.0726], ["C", 0.8333, 0.8333, 0.0726], ["C", 0.6667, 1.0, 0.0726], ["C", 0.8333, 0.3333, 0.0726], ["C", 0.0, 0.6667, 0.0726], ["C", 0.0, 0.1667, 0.0726], ["Si", 0.1667, 0.5, 0.1163], ["Si", 0.3333, 0.8333, 0.1163], ["Si", 0.1667, 1.0, 0.1163], ["Si", 0.3333, 0.3333, 0.1163], ["Si", 0.5, 0.6667, 0.1163], ["Si", 0.5, 0.1667, 0.1163], ["Si", 0.6667, 0.5, 0.1163], ["Si", 0.8333, 0.8333, 0.1163], ["Si", 0.6667, 1.0, 0.1163], ["Si", 0.8333, 0.3333, 0.1163], ["Si", 0.0, 0.6667, 0.1163], ["Si", 0.0, 0.1667, 0.1163], ["C", 0.1667, 0.6667, 0.1309], ["C", 0.3333, 0.0, 0.1309], ["C", 0.1667, 0.1667, 0.1309], ["C", 0.3333, 0.5, 0.1309], ["C", 0.5, 0.8333, 0.1309], ["C", 0.5, 0.3333, 0.1309], ["C", 0.6667, 0.6667, 0.1309], ["C", 0.8333, 0.0, 0.1309], ["C", 0.6667, 0.1667, 0.1309], ["C", 0.8333, 0.5, 0.1309], ["C", 0.0, 0.8333, 0.1309], ["C", 0.0, 0.3333, 0.1309], ["Si", 0.1667, 0.6667, 0.1745], ["Si", 0.3333, 0.0, 0.1745], ["Si", 0.1667, 0.1667, 0.1745], ["Si", 0.3333, 0.5, 0.1745], ["Si", 0.5, 0.8333, 0.1745], ["Si", 0.5, 0.3333, 0.1745], ["Si", 0.6667, 0.6667, 0.1745], ["Si", 0.8333, 0.0, 0.1745], ["Si", 0.6667, 0.1667, 0.1745], ["Si", 0.8333, 0.5, 0.1745], ["Si", 0.0, 0.8333, 0.1745], ["Si", 0.0, 0.3333, 0.1745], ["C", 1.0, 0.5, 0.1889], ["C", 0.1667, 0.8333, 0.1889], ["C", 0.0, 0.0, 0.1889], ["C", 0.1667, 0.3333, 0.1889], ["C", 0.3333, 0.6667, 0.1889], ["C", 0.3333, 0.1667, 0.1889], ["C", 0.5, 0.5, 0.1889], ["C", 0.6667, 0.8333, 0.1889], ["C", 0.5, 1.0, 0.1889], ["C", 0.6667, 0.3333, 0.1889], ["C", 0.8333, 0.6667, 0.1889], ["C", 0.8333, 0.1667, 0.1889], ["Si", 1.0, 0.5, 0.2326], ["Si", 0.1667, 0.8333, 0.2326], ["Si", 0.0, 0.0, 0.2326], ["Si", 0.1667, 0.3333, 0.2326], ["Si", 0.3333, 0.6667, 0.2326], ["Si", 0.3333, 0.1667, 0.2326], ["Si", 0.5, 0.5, 0.2326], ["Si", 0.6667, 0.8333, 0.2326], ["Si", 0.5, 1.0, 0.2326], ["Si", 0.6667, 0.3333, 0.2326], ["Si", 0.8333, 0.6667, 0.2326], ["Si", 0.8333, 0.1667, 0.2326], ["C", 0.1667, 0.6667, 0.2472], ["C", 0.3333, 0.0, 0.2472], ["C", 0.1667, 0.1667, 0.2472], ["C", 0.3333, 0.5, 0.2472], ["C", 0.5, 0.8333, 0.2472], ["C", 0.5, 0.3333, 0.2472], ["C", 0.6667, 0.6667, 0.2472], ["C", 0.8333, 0.0, 0.2472], ["C", 0.6667, 0.1667, 0.2472], ["C", 0.8333, 0.5, 0.2472], ["C", 0.0, 0.8333, 0.2472], ["C", 0.0, 0.3333, 0.2472], ["H", 0.1667, 0.6667, 0.2719], ["H", 0.3333, 0.0, 0.2719], ["H", 0.1667, 0.1667, 0.2719], ["H", 0.3333, 0.5, 0.2719], ["H", 0.5, 0.8333, 0.2719], ["H", 0.5, 0.3333, 0.2719], ["H", 0.6667, 0.6667, 0.2719], ["H", 0.8333, 0.0, 0.2719], ["H", 0.6667, 0.1667, 0.2719], ["H", 0.8333, 0.5, 0.2719], ["H", 0.0, 0.8333, 0.2719], ["H", 0.0, 0.3333, 0.2719], ["O", 0.9832, 0.6526, 0.7192], ["O", 0.8884, 0.8064, 0.8272], ["O", 0.3214, 0.6103, 0.7848], ["Ti", 0.9984, 0.3203, 0.6978], ["O", 0.2915, 0.895, 0.878], ["O", 0.8451, 0.6546, 0.6715], ["O", 0.8625, 0.3413, 0.7202], ["O", 0.1752, 0.855, 0.9605], ["O", 0.2717, 0.7935, 0.7285], ["O", 0.2852, 0.3648, 0.8542], ["O", 0.7262, 0.371, 0.9081], ["Ti", 0.7091, 0.3912, 0.8661], ["O", 0.8577, 0.1662, 0.6703], ["O", 0.059, 0.8223, 0.7769], ["Y", 0.0864, 0.6934, 0.8638], ["O", 0.5734, 0.4431, 0.8511], ["Ti", 0.501, 0.6374, 0.7708], ["Ti", 0.0316, 0.9581, 0.7985], ["O", 0.3289, 0.1672, 0.6699], ["O", 0.4042, 0.397, 0.7921], ["O", 0.4394, 0.0776, 0.7348], ["O", 0.7193, 0.0129, 0.7282], ["Ti", 0.134, 0.509, 0.9343], ["O", 0.0973, 0.0544, 0.8367], ["Y", 0.3527, 0.5055, 0.6989], ["Y", 0.4807, 0.2609, 0.705], ["O", 0.5234, 0.9487, 0.8398], ["O", 0.0062, 0.8361, 0.8837], ["O", 0.3949, 0.153, 0.84], ["Ti", 0.4028, 0.3237, 0.8323], ["O", 0.3055, 0.6626, 0.9606], ["O", 0.4973, 0.0943, 0.9073], ["Ti", 0.2487, 0.2827, 0.7675], ["O", 0.4955, 0.7897, 0.9032], ["O", 0.7518, 0.9148, 0.8507], ["Y", 0.8708, 0.1723, 0.7638], ["O", 0.6831, 0.6514, 0.7823], ["O", 0.9463, 0.1587, 0.8636], ["Ti", 0.7047, 0.7902, 0.8146], ["O", 0.9936, 0.3318, 0.9121], ["Ti", 0.9431, 0.1475, 0.9297], ["O", 0.786, 0.1592, 0.8091], ["Y", 0.9983, 0.8606, 0.9332], ["O", 0.8829, 0.9631, 0.9089], ["Y", 0.6543, 0.5004, 0.935], ["O", 0.6691, 0.2056, 0.859], ["Ti", 0.9474, 0.9508, 0.8625], ["O", 0.891, 0.9853, 0.7846], ["O", 0.4925, 0.6779, 0.7314], ["Y", 0.4684, 0.5793, 0.8795], ["O", 0.676, 0.6876, 0.9069], ["O", 0.8687, 0.5251, 0.8516], ["Ti", 0.2995, 0.318, 0.9335], ["O", 0.8397, 0.676, 0.9619], ["O", 0.2627, 0.4741, 0.9076], ["Ti", 0.6567, 0.1811, 0.9313], ["O", 0.1487, 0.9586, 0.7209], ["O", 0.146, 0.8054, 0.6707], ["O", 0.8594, 0.8503, 0.7196], ["O", 0.3277, 0.6832, 0.6726], ["Ti", 0.1547, 0.6621, 0.701], ["Ti", 0.6737, 0.8545, 0.919], ["Ti", 0.4508, 0.0469, 0.8632], ["O", 0.3197, 0.1908, 0.9612], ["O", 0.6751, 0.3432, 0.6709], ["O", 0.9854, 0.9786, 0.6701], ["O", 0.9943, 0.4922, 0.6702], ["O", 0.0828, 0.4421, 0.8473], ["O", 0.2153, 0.1015, 0.7761], ["Ti", 0.4068, 0.809, 0.8082], ["O", 0.4513, 0.3844, 0.908], ["Ti", 0.1082, 0.331, 0.8752], ["O", 0.1077, 0.324, 0.782], ["Ti", 0.0012, 0.8409, 0.6977], ["O", 0.5199, 0.0192, 0.9614], ["O", 0.1607, 0.3463, 0.9623], ["Ti", 0.8185, 0.4785, 0.6991], ["O", 0.133, 0.1906, 0.911], ["O", 0.2266, 0.6948, 0.8265], ["O", 0.8374, 0.1797, 0.9632], ["O", 0.4769, 0.4877, 0.9632], ["Ti", 0.2673, 0.9564, 0.7526], ["Ti", 0.1303, 0.5027, 0.8045], ["O", 0.736, 0.0743, 0.9135], ["O", 0.3427, 0.3401, 0.7309], ["Ti", 0.7539, 0.0954, 0.8459], ["Y", 0.5003, 0.8971, 0.7106], ["O", 0.5023, 0.0153, 0.6714], ["O", 0.1599, 0.3449, 0.6699], ["O", 0.9926, 0.0278, 0.9628], ["O", 0.6738, 0.8638, 0.673], ["O", 0.0028, 0.4997, 0.9635], ["O", 0.5335, 0.6693, 0.832], ["O", 0.5041, 0.4824, 0.6711], ["O", 0.3599, 0.9142, 0.7857], ["Y", 0.3486, 0.8561, 0.9265], ["Y", 0.8694, 0.616, 0.7675], ["O", 0.6986, 0.4618, 0.7287], ["O", 0.6681, 0.8412, 0.9611], ["O", 0.9839, 0.5039, 0.7868], ["O", 0.1372, 0.6492, 0.9105], ["O", 0.1495, 0.4989, 0.7168], ["Ti", 0.8348, 0.9896, 0.7007], ["O", 0.6572, 0.3192, 0.9636], ["O", 0.582, 0.8288, 0.7856], ["O", 0.996, 0.1756, 0.7209]]}, "structure_after_r2scan": {"lattice_angstrom": [[9.228, 5.328, 0.0], [-9.228, 5.328, 0.0], [0.0, 0.0, 43.296]], "sites_fractional": [["Si", 0.9994, 0.4982, 0.6311], ["Si", 0.1657, 0.8297, 0.6325], ["Si", 0.0005, 0.9974, 0.6318], ["Si", 0.1655, 0.3335, 0.6322], ["Si", 0.334, 0.6686, 0.6334], ["Si", 0.3318, 0.1661, 0.6333], ["Si", 0.5023, 0.4968, 0.6335], ["Si", 0.6677, 0.8372, 0.6341], ["Si", 0.4999, 0.0037, 0.6341], ["Si", 0.6673, 0.3331, 0.6316], ["Si", 0.8347, 0.6649, 0.6332], ["Si", 0.8362, 0.1656, 0.632], ["C", 0.1674, 0.6649, 0.6181], ["C", 0.3318, 0.9986, 0.6189], ["C", 0.1656, 0.1665, 0.6185], ["C", 0.3355, 0.5014, 0.6193], ["C", 0.5003, 0.835, 0.6196], ["C", 0.5003, 0.3314, 0.6179], ["C", 0.6679, 0.6684, 0.6201], ["C", 0.8341, 0.9987, 0.618], ["C", 0.6686, 0.1665, 0.6187], ["C", 0.8336, 0.4996, 0.6177], ["C", 0.0004, 0.8313, 0.6181], ["C", 0.9997, 0.3328, 0.6174], ["Si", 0.1671, 0.6664, 0.5746], ["Si", 0.333, 0.9996, 0.5752], ["Si", 0.1664, 0.1666, 0.5749], ["Si", 0.3339, 0.5005, 0.5752], ["Si", 0.4999, 0.8335, 0.5754], ["Si", 0.4999, 0.3328, 0.5748], ["Si", 0.6669, 0.6672, 0.5756], ["Si", 0.8332, 0.9995, 0.5747], ["Si", 0.6668, 0.1664, 0.575], ["Si", 0.8332, 0.5, 0.5744], ["Si", 0.0, 0.8329, 0.5747], ["Si", 0.9997, 0.3331, 0.5743], ["C", 0.1667, 0.5, 0.5604], ["C", 0.3333, 0.8333, 0.5604], ["C", 0.1667, 1.0, 0.5604], ["C", 0.3333, 0.3333, 0.5604], ["C", 0.5, 0.6667, 0.5604], ["C", 0.5, 0.1667, 0.5604], ["C", 0.6667, 0.5, 0.5604], ["C", 0.8333, 0.8333, 0.5604], ["C", 0.6667, 1.0, 0.5604], ["C", 0.8333, 0.3333, 0.5604], ["C", 0.0, 0.6667, 0.5604], ["C", 0.0, 0.1667, 0.5604], ["Si", 0.1667, 0.5, 0.5166], ["Si", 0.3333, 0.8333, 0.5166], ["Si", 0.1667, 1.0, 0.5166], ["Si", 0.3333, 0.3333, 0.5166], ["Si", 0.5, 0.6667, 0.5166], ["Si", 0.5, 0.1667, 0.5166], ["Si", 0.6667, 0.5, 0.5166], ["Si", 0.8333, 0.8333, 0.5166], ["Si", 0.6667, 1.0, 0.5166], ["Si", 0.8333, 0.3333, 0.5166], ["Si", 0.0, 0.6667, 0.5166], ["Si", 0.0, 0.1667, 0.5166], ["C", 0.1667, 0.6667, 0.5021], ["C", 0.3333, 0.0, 0.5021], ["C", 0.1667, 0.1667, 0.5021], ["C", 0.3333, 0.5, 0.5021], ["C", 0.5, 0.8333, 0.5021], ["C", 0.5, 0.3333, 0.5021], ["C", 0.6667, 0.6667, 0.5021], ["C", 0.8333, 0.0, 0.5021], ["C", 0.6667, 0.1667, 0.5021], ["C", 0.8333, 0.5, 0.5021], ["C", 0.0, 0.8333, 0.5021], ["C", 0.0, 0.3333, 0.5021], ["Si", 0.1667, 0.6667, 0.4585], ["Si", 0.3333, 0.0, 0.4585], ["Si", 0.1667, 0.1667, 0.4585], ["Si", 0.3333, 0.5, 0.4585], ["Si", 0.5, 0.8333, 0.4585], ["Si", 0.5, 0.3333, 0.4585], ["Si", 0.6667, 0.6667, 0.4585], ["Si", 0.8333, 0.0, 0.4585], ["Si", 0.6667, 0.1667, 0.4585], ["Si", 0.8333, 0.5, 0.4585], ["Si", 0.0, 0.8333, 0.4585], ["Si", 0.0, 0.3333, 0.4585], ["C", 1.0, 0.5, 0.4441], ["C", 0.1667, 0.8333, 0.4441], ["C", 0.0, 0.0, 0.4441], ["C", 0.1667, 0.3333, 0.4441], ["C", 0.3333, 0.6667, 0.4441], ["C", 0.3333, 0.1667, 0.4441], ["C", 0.5, 0.5, 0.4441], ["C", 0.6667, 0.8333, 0.4441], ["C", 0.5, 1.0, 0.4441], ["C", 0.6667, 0.3333, 0.4441], ["C", 0.8333, 0.6667, 0.4441], ["C", 0.8333, 0.1667, 0.4441], ["Si", 1.0, 0.5, 0.4003], ["Si", 0.1667, 0.8333, 0.4003], ["Si", 0.0, 0.0, 0.4003], ["Si", 0.1667, 0.3333, 0.4003], ["Si", 0.3333, 0.6667, 0.4003], ["Si", 0.3333, 0.1667, 0.4003], ["Si", 0.5, 0.5, 0.4003], ["Si", 0.6667, 0.8333, 0.4003], ["Si", 0.5, 1.0, 0.4003], ["Si", 0.6667, 0.3333, 0.4003], ["Si", 0.8333, 0.6667, 0.4003], ["Si", 0.8333, 0.1667, 0.4003], ["C", 0.1667, 0.6667, 0.3858], ["C", 0.3333, 0.0, 0.3858], ["C", 0.1667, 0.1667, 0.3858], ["C", 0.3333, 0.5, 0.3858], ["C", 0.5, 0.8333, 0.3858], ["C", 0.5, 0.3333, 0.3858], ["C", 0.6667, 0.6667, 0.3858], ["C", 0.8333, 0.0, 0.3858], ["C", 0.6667, 0.1667, 0.3858], ["C", 0.8333, 0.5, 0.3858], ["C", 0.0, 0.8333, 0.3858], ["C", 0.0, 0.3333, 0.3858], ["H", 0.1667, 0.6667, 0.3611], ["H", 0.3333, 0.0, 0.3611], ["H", 0.1667, 0.1667, 0.3611], ["H", 0.3333, 0.5, 0.3611], ["H", 0.5, 0.8333, 0.3611], ["H", 0.5, 0.3333, 0.3611], ["H", 0.6667, 0.6667, 0.3611], ["H", 0.8333, 0.0, 0.3611], ["H", 0.6667, 0.1667, 0.3611], ["H", 0.8333, 0.5, 0.3611], ["H", 0.0, 0.8333, 0.3611], ["H", 0.0, 0.3333, 0.3611], ["Si", 0.9988, 0.4986, 0.0007], ["Si", 0.1707, 0.8363, 0.9989], ["Si", 0.9984, 0.0057, 0.0007], ["Si", 0.165, 0.3339, 0.0009], ["Si", 0.328, 0.6632, 0.999], ["Si", 0.3315, 0.1685, 0.9996], ["Si", 0.4953, 0.4968, 0.0004], ["Si", 0.6656, 0.8321, 0.9994], ["Si", 0.5041, 0.002, 0.0001], ["Si", 0.6636, 0.3272, 0.0019], ["Si", 0.8344, 0.6667, 0.0003], ["Si", 0.834, 0.1683, 0.0011], ["C", 0.1653, 0.6679, 0.0143], ["C", 0.3357, 0.0025, 0.0135], ["C", 0.1659, 0.1681, 0.015], ["C", 0.3315, 0.5004, 0.0147], ["C", 0.4975, 0.8308, 0.0132], ["C", 0.4987, 0.3323, 0.015], ["C", 0.6657, 0.6655, 0.0138], ["C", 0.8303, 0.9994, 0.0148], ["C", 0.6675, 0.165, 0.0158], ["C", 0.8316, 0.4986, 0.0144], ["C", 0.0018, 0.8366, 0.0132], ["C", 0.9997, 0.3334, 0.0154], ["Si", 0.1666, 0.6671, 0.0579], ["Si", 0.3338, 0.0005, 0.0576], ["Si", 0.1666, 0.167, 0.0583], ["Si", 0.3329, 0.5002, 0.0581], ["Si", 0.4992, 0.8324, 0.0576], ["Si", 0.4994, 0.3329, 0.0583], ["Si", 0.6663, 0.6663, 0.0578], ["Si", 0.8325, 0.9997, 0.0582], ["Si", 0.6667, 0.166, 0.0588], ["Si", 0.833, 0.4997, 0.0581], ["Si", 0.0006, 0.834, 0.0577], ["Si", 0.0, 0.3332, 0.0585], ["C", 0.1667, 0.5, 0.0726], ["C", 0.3333, 0.8333, 0.0726], ["C", 0.1667, 1.0, 0.0726], ["C", 0.3333, 0.3333, 0.0726], ["C", 0.5, 0.6667, 0.0726], ["C", 0.5, 0.1667, 0.0726], ["C", 0.6667, 0.5, 0.0726], ["C", 0.8333, 0.8333, 0.0726], ["C", 0.6667, 1.0, 0.0726], ["C", 0.8333, 0.3333, 0.0726], ["C", 0.0, 0.6667, 0.0726], ["C", 0.0, 0.1667, 0.0726], ["Si", 0.1667, 0.5, 0.1163], ["Si", 0.3333, 0.8333, 0.1163], ["Si", 0.1667, 1.0, 0.1163], ["Si", 0.3333, 0.3333, 0.1163], ["Si", 0.5, 0.6667, 0.1163], ["Si", 0.5, 0.1667, 0.1163], ["Si", 0.6667, 0.5, 0.1163], ["Si", 0.8333, 0.8333, 0.1163], ["Si", 0.6667, 1.0, 0.1163], ["Si", 0.8333, 0.3333, 0.1163], ["Si", 0.0, 0.6667, 0.1163], ["Si", 0.0, 0.1667, 0.1163], ["C", 0.1667, 0.6667, 0.1309], ["C", 0.3333, 0.0, 0.1309], ["C", 0.1667, 0.1667, 0.1309], ["C", 0.3333, 0.5, 0.1309], ["C", 0.5, 0.8333, 0.1309], ["C", 0.5, 0.3333, 0.1309], ["C", 0.6667, 0.6667, 0.1309], ["C", 0.8333, 0.0, 0.1309], ["C", 0.6667, 0.1667, 0.1309], ["C", 0.8333, 0.5, 0.1309], ["C", 0.0, 0.8333, 0.1309], ["C", 0.0, 0.3333, 0.1309], ["Si", 0.1667, 0.6667, 0.1745], ["Si", 0.3333, 0.0, 0.1745], ["Si", 0.1667, 0.1667, 0.1745], ["Si", 0.3333, 0.5, 0.1745], ["Si", 0.5, 0.8333, 0.1745], ["Si", 0.5, 0.3333, 0.1745], ["Si", 0.6667, 0.6667, 0.1745], ["Si", 0.8333, 0.0, 0.1745], ["Si", 0.6667, 0.1667, 0.1745], ["Si", 0.8333, 0.5, 0.1745], ["Si", 0.0, 0.8333, 0.1745], ["Si", 0.0, 0.3333, 0.1745], ["C", 1.0, 0.5, 0.1889], ["C", 0.1667, 0.8333, 0.1889], ["C", 0.0, 0.0, 0.1889], ["C", 0.1667, 0.3333, 0.1889], ["C", 0.3333, 0.6667, 0.1889], ["C", 0.3333, 0.1667, 0.1889], ["C", 0.5, 0.5, 0.1889], ["C", 0.6667, 0.8333, 0.1889], ["C", 0.5, 1.0, 0.1889], ["C", 0.6667, 0.3333, 0.1889], ["C", 0.8333, 0.6667, 0.1889], ["C", 0.8333, 0.1667, 0.1889], ["Si", 1.0, 0.5, 0.2326], ["Si", 0.1667, 0.8333, 0.2326], ["Si", 0.0, 0.0, 0.2326], ["Si", 0.1667, 0.3333, 0.2326], ["Si", 0.3333, 0.6667, 0.2326], ["Si", 0.3333, 0.1667, 0.2326], ["Si", 0.5, 0.5, 0.2326], ["Si", 0.6667, 0.8333, 0.2326], ["Si", 0.5, 1.0, 0.2326], ["Si", 0.6667, 0.3333, 0.2326], ["Si", 0.8333, 0.6667, 0.2326], ["Si", 0.8333, 0.1667, 0.2326], ["C", 0.1667, 0.6667, 0.2472], ["C", 0.3333, 0.0, 0.2472], ["C", 0.1667, 0.1667, 0.2472], ["C", 0.3333, 0.5, 0.2472], ["C", 0.5, 0.8333, 0.2472], ["C", 0.5, 0.3333, 0.2472], ["C", 0.6667, 0.6667, 0.2472], ["C", 0.8333, 0.0, 0.2472], ["C", 0.6667, 0.1667, 0.2472], ["C", 0.8333, 0.5, 0.2472], ["C", 0.0, 0.8333, 0.2472], ["C", 0.0, 0.3333, 0.2472], ["H", 0.1667, 0.6667, 0.2719], ["H", 0.3333, 0.0, 0.2719], ["H", 0.1667, 0.1667, 0.2719], ["H", 0.3333, 0.5, 0.2719], ["H", 0.5, 0.8333, 0.2719], ["H", 0.5, 0.3333, 0.2719], ["H", 0.6667, 0.6667, 0.2719], ["H", 0.8333, 0.0, 0.2719], ["H", 0.6667, 0.1667, 0.2719], ["H", 0.8333, 0.5, 0.2719], ["H", 0.0, 0.8333, 0.2719], ["H", 0.0, 0.3333, 0.2719], ["O", 0.987, 0.6509, 0.7183], ["O", 0.9071, 0.7787, 0.8292], ["O", 0.3478, 0.5876, 0.7852], ["Ti", 0.9924, 0.318, 0.6979], ["O", 0.3073, 0.8727, 0.8777], ["O", 0.8472, 0.6568, 0.671], ["O", 0.8606, 0.3478, 0.7183], ["O", 0.1812, 0.8463, 0.9607], ["O", 0.2793, 0.7838, 0.7273], ["O", 0.299, 0.3425, 0.8569], ["O", 0.7381, 0.352, 0.9099], ["Ti", 0.7271, 0.3669, 0.8678], ["O", 0.8561, 0.1644, 0.6699], ["O", 0.0733, 0.7941, 0.7781], ["Y", 0.1008, 0.6801, 0.863], ["O", 0.5909, 0.4187, 0.8546], ["Ti", 0.5278, 0.6354, 0.7679], ["Ti", 0.0504, 0.9291, 0.8], ["O", 0.3304, 0.1699, 0.6702], ["O", 0.4229, 0.3595, 0.7966], ["O", 0.4478, 0.066, 0.7348], ["O", 0.7224, 0.0034, 0.7281], ["Ti", 0.1376, 0.4959, 0.9352], ["O", 0.1143, 0.0306, 0.8379], ["Y", 0.3466, 0.4862, 0.7006], ["Y", 0.4868, 0.2464, 0.7045], ["O", 0.5406, 0.9276, 0.839], ["O", 0.021, 0.8197, 0.8856], ["O", 0.4114, 0.1257, 0.8411], ["Ti", 0.4187, 0.2974, 0.8366], ["O", 0.3084, 0.6523, 0.9609], ["O", 0.5113, 0.0757, 0.9074], ["Ti", 0.2722, 0.2645, 0.7706], ["O", 0.505, 0.7761, 0.9034], ["O", 0.7738, 0.8984, 0.8491], ["Y", 0.8852, 0.1246, 0.7658], ["O", 0.6994, 0.6304, 0.7811], ["O", 0.964, 0.142, 0.8638], ["Ti", 0.7239, 0.7589, 0.8156], ["O", 0.0016, 0.3174, 0.9122], ["Ti", 0.9487, 0.134, 0.9302], ["O", 0.81, 0.15, 0.8092], ["Y", 0.0039, 0.8489, 0.9346], ["O", 0.8927, 0.949, 0.9084], ["Y", 0.6615, 0.4855, 0.9354], ["O", 0.6892, 0.1821, 0.8602], ["Ti", 0.9624, 0.9324, 0.8636], ["O", 0.9056, 0.9502, 0.786], ["O", 0.5028, 0.6739, 0.7295], ["Y", 0.4787, 0.5634, 0.8809], ["O", 0.6857, 0.674, 0.9074], ["O", 0.8866, 0.5006, 0.8532], ["Ti", 0.3069, 0.3094, 0.9349], ["O", 0.8403, 0.6671, 0.9622], ["O", 0.2715, 0.4615, 0.9083], ["Ti", 0.6656, 0.1666, 0.9338], ["O", 0.1554, 0.9485, 0.7222], ["O", 0.1487, 0.8049, 0.6704], ["O", 0.8669, 0.855, 0.7191], ["O", 0.3286, 0.6756, 0.6726], ["Ti", 0.1585, 0.6564, 0.6993], ["Ti", 0.6819, 0.8409, 0.9195], ["Ti", 0.4706, 0.0231, 0.864], ["O", 0.3214, 0.1799, 0.962], ["O", 0.6746, 0.3428, 0.6699], ["O", 0.9905, 0.9782, 0.6699], ["O", 0.9967, 0.4931, 0.6696], ["O", 0.1036, 0.4237, 0.8468], ["O", 0.2267, 0.0762, 0.7771], ["Ti", 0.4252, 0.7911, 0.8075], ["O", 0.458, 0.3683, 0.9093], ["Ti", 0.1244, 0.3161, 0.8767], ["O", 0.1265, 0.2995, 0.7829], ["Ti", 0.008, 0.8404, 0.6979], ["O", 0.5217, 0.0096, 0.9621], ["O", 0.1628, 0.3373, 0.9626], ["Ti", 0.8173, 0.4832, 0.6972], ["O", 0.1411, 0.1783, 0.912], ["O", 0.2453, 0.6759, 0.8257], ["O", 0.8354, 0.1735, 0.963], ["O", 0.4823, 0.4802, 0.9629], ["Ti", 0.2796, 0.9398, 0.7523], ["Ti", 0.1507, 0.4831, 0.8046], ["O", 0.746, 0.0575, 0.9145], ["O", 0.3602, 0.3344, 0.7337], ["Ti", 0.7766, 0.0787, 0.8455], ["Y", 0.5065, 0.8868, 0.7081], ["O", 0.5028, 0.0168, 0.6714], ["O", 0.1578, 0.3435, 0.6698], ["O", 0.9924, 0.0191, 0.9628], ["O", 0.6747, 0.8634, 0.6722], ["O", 0.0049, 0.4919, 0.9632], ["O", 0.5566, 0.6448, 0.8338], ["O", 0.5015, 0.4851, 0.6708], ["O", 0.3789, 0.8933, 0.784], ["Y", 0.3549, 0.8418, 0.9273], ["Y", 0.8842, 0.5874, 0.7662], ["O", 0.698, 0.4607, 0.7273], ["O", 0.67, 0.8317, 0.9614], ["O", 0.006, 0.4871, 0.787], ["O", 0.1451, 0.6335, 0.91], ["O", 0.1482, 0.4937, 0.7168], ["Ti", 0.8388, 0.9888, 0.6988], ["O", 0.6559, 0.3069, 0.9642], ["O", 0.6064, 0.8136, 0.7867], ["O", 0.9965, 0.1724, 0.7197]]}, "definitions": "The barrier for holes is the channel's valence edge less the insulator's, and that for electrons is the insulator's conduction edge less the channel's. By our own rule, the glass's valence edge passes over one filled level for every 20 anions, which in oxides usually puts it 0.2 to 0.7 eV under the highest, and with nitrogen can put it further. Its conduction edge passes over up to as many empty levels that are spread over fewer than ten atoms.", "run_times": ["r²SCAN and HSE06 on the channel's crystal (8 atoms): 8 s on 16 vCPUs (Intel Xeon).", "melt, quench and vibrations of the glass with PET-MAD, 6 runs (97 atoms): 1,514 to 4,468 s each on 4 vCPUs (AMD EPYC).", "r²SCAN relaxation of the glass in the DFT code, 6 runs (97 atoms): 209 to 408 s each on 16 vCPUs (AMD EPYC).", "levels of the glass in the DFT code, once with HSE06 and twice with dielectric-dependent PBE0, 6 runs (97 atoms): 216 to 552 s each on 16 vCPUs (AMD EPYC, Intel Xeon).", "melt and quench of the insulator on the channel with PET-MAD, 10 runs (274 atoms): 628 to 1,758 s each on 16 vCPUs (AMD EPYC, Intel Xeon).", "r²SCAN relaxation of the stack in the DFT code, 10 runs (370 atoms): 175 to 387 s each on 16 vCPUs (AMD EPYC, Intel Xeon)."]}